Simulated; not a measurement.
{"material": "amorphous Si₂N₂O", "defect": "interstitial O", "method": "These results are calculated by density functional theory, in the hybrid HSE06 unless a key names another functional. The film is modelled by 6 periodic cells, with no surface, which were chosen from 32 for a low energy, a wide gap and few dangling bonds. First the learned potential PET-MAD-S 1.6 quenched 1 from the melt at about 60 K/ps, with springs to keep hot anions from pairing; learned NEP potentials quenched 5 from the melt at about 4 K/ps and a chosen density, with springs against gas molecules, and the learned PET-MAD-S 1.6 annealed those. r²SCAN then aged each by keeping whichever of over 100 local disturbances lowered it, and r²SCAN+rVV10 relaxed it to zero stress. Plain r²SCAN then relaxed its atoms once more. Each site is a random hollow of a cell. The film only relaxes about the defect, and isn't melted or annealed with it. The search can move the defect by a bond or more, and to another place at each charge. Our plane-wave PAW DFT code relaxed each charge at fixed volume and spin, first in r²SCAN (500 eV) from distorted starts and from the neighbouring charges' structures, and then in HSE06 (450 eV) from the best of those, at the k-point (¼, ¼, ¼), with Γ too for the band edges. Spin–orbit coupling and zero-point motion are left out. Charged cells have Kumagai and Oba's correction, and vertical levels that of Gake et al., both in our own code, with the film's dielectric constants from perturbation theory in r²SCAN, at Γ in one to three of its cells.", "known_error": "In our tests, mostly on vacancies, H and main-group guests in oxides and nitrides, a site's thermodynamic level in HSE06 moved by 0.05 eV in VASP at the same structures (root mean square), by 0.2 in a cell four times as large, and by 0.2 with 60% more starts, which moved a mean of six sites by 0.1. Most hardly moved, and a few by 1 eV or more. Those starts moved HSE06's vertical levels by 0.4 eV, and formation energies in both HSE06 and r²SCAN by 0.2, apart from two sites in Si₃N₄. Where we compared them, HSE06's gaps of such cells lay from about 1.5 eV under measured ones (SiO₂ and AlN) to about 1 over (Nb₂O₅), so whether a level near an edge is in a real film's gap isn't settled.", "check_against_measurements": "We found no measured level of an identified defect in an amorphous nitride. In HSE06, eleven vertical levels in amorphous oxides were 0.9 eV from measured absorption, photoemission and detrapping energies (root mean square), which misses our bar of 0.6, though an absorption also has the attraction that these leave out. The error in a change was 1.2 eV, against 2.1 for predicting none. HSE06's thermodynamic levels in two silicate glasses failed against redox potentials in melts: under 80% of pairs were in order, and changes were worse than predicting none. A melt compensates each charge and these cells don't, and the errors follow the defect's charge, by about 1 eV for each unit.", "definitions": "A level is the Fermi level at which two relaxed charges are equal in energy, whatever barrier lies between them. A vertical level keeps the atoms of its first charge, and has no attraction between electron and hole. Each method's edges are its own highest filled and lowest empty levels of the same cell with nothing added. They can be tail states, and they and the film's own traps can lie on the miscoordinated atoms that a fast quench leaves. U is the level at which a charge gains an electron less that at which it loses one. It is given only at sites where every carrier is on or beside the defect, so its mean needn't be the difference of the mean levels. A carrier counts as spread if under about half of it lies in a sphere of 15 atoms' volume. So small a cell can't hold a shallow, hydrogen-like state. A state with no unpaired electron is spin-restricted. Each method has its own state of each charge, which is the lowest that it found, except that one with a spread carrier has to be 0.7 eV lower to count, and one with a carrier trapped elsewhere 0.5 eV. Charges that weren't tried can be lower, as the film itself can trap further carriers. A bond is any contact within 0.45 Å of the covalent radii's sum that no third atom bridges at over 80°. Formation energies have the Fermi level at the method's own valence edge, and exchange atoms with O₂ molecules. They leave out what the glass itself gained, where undoing the defect shows a gain. An atom's spin or share is that in its Voronoi cell.", "charges_tried": ["+1", "0", "−1", "−2"], "site": "4 of 6", "place_angstrom": [5.36, 7.6, 5.61], "the_host_cells_atoms_by_number_of_bonds_in_r2scan": {"N": {"2": 1, "3": 42, "4": 1}, "O": {"2": 21, "3": 1}, "Si": {"4": 43, "5": 1}}, "structure_before_relaxing_made_from_the_r2scan_host": {"lattice_angstrom": [[10.914, -0.054, 0.13], [-0.053, 10.966, 0.241], [0.13, 0.241, 10.804]], "positions_angstrom": {"N1": [7.07, 7.89, 7.65], "N2": [8.35, 8.56, 3.06], "N3": [9.15, 5.31, 3.82], "N4": [4.66, 2.95, 1.29], "N5": [0.16, 7.31, 9.92], "N6": [0.18, 7.77, 3.77], "N7": [9.4, 1.36, 2.13], "N8": [4.72, 7.59, 9.45], "N9": [7.15, 4.11, 5.3], "N10": [1.96, 6.48, 0.44], "N11": [10.13, 6.5, 1.86], "N12": [2.48, 6.41, 8.42], "N13": [0.32, 10.53, 9.38], "N14": [7.04, 9.57, 5.29], "N15": [10.69, 0.41, 7.08], "N16": [4.58, 2.88, 9.33], "N17": [0.65, 8.8, 1.21], "N18": [1.11, 5.06, 3.79], "N19": [4.57, 0.67, 7.57], "N20": [6.7, 1.43, 5.86], "N21": [6.26, 9.37, 9.93], "N22": [10.74, 10.15, 3.73], "N23": [9.74, 8.45, 8.15], "N24": [2.72, 9.41, 2.91], "N25": [6.81, 4.29, 10.28], "N26": [9.08, 0.67, 4.9], "N27": [0.22, 2.04, 4.36], "N28": [8.83, 8.58, 10.92], "N29": [4.14, 2.86, 6.56], "N30": [2.09, 1.67, 8.58], "N31": [4.63, 4.91, 4.65], "N32": [6.81, 4.12, 2.55], "N33": [9.22, 5.74, 6.67], "N34": [9.28, 2.9, 6.58], "N35": [4.42, 7.42, 1.33], "N36": [1.86, 0.17, 0.3], "N37": [9.03, 4.03, 0.93], "N38": [4.16, 11.0, 5.42], "N39": [3.83, 0.69, 2.48], "N40": [4.1, 5.25, 10.42], "N41": [7.07, 0.14, 3.15], "N42": [5.15, 9.08, 3.41], "N43": [2.75, 3.19, 3.56], "N44": [4.99, 5.14, 7.8], "O45": [4.12, 9.87, 0.55], "O46": [9.26, 8.27, 5.68], "O47": [2.71, 5.19, 6.16], "O48": [7.08, 1.91, 0.96], "O49": [8.5, 10.62, 9.13], "O50": [2.2, 10.32, 7.25], "O51": [0.53, 4.55, 7.42], "O52": [0.39, 3.21, 2.02], "O53": [0.66, 7.03, 6.59], "O54": [3.16, 6.91, 3.8], "O55": [2.4, 3.08, 10.89], "O56": [7.64, 10.5, 0.95], "O57": [7.62, 6.35, 1.67], "O58": [9.33, 3.99, 8.99], "O59": [6.92, 3.19, 7.84], "O60": [5.27, 2.46, 3.88], "O61": [7.24, 6.82, 5.12], "O62": [8.61, 6.26, 9.69], "O63": [4.64, 9.01, 7.33], "O64": [10.91, 2.27, 10.65], "O65": [2.31, 8.95, 9.78], "O66": [3.49, 5.1, 2.18], "Si67": [10.14, 1.57, 5.9], "Si68": [4.92, 8.69, 10.79], "Si69": [10.18, 0.81, 3.57], "Si70": [3.12, 10.66, 1.51], "Si71": [9.83, 4.28, 7.47], "Si72": [10.1, 2.67, 1.21], "Si73": [4.06, 10.4, 3.85], "Si74": [8.49, 4.71, 10.17], "Si75": [4.24, 4.56, 6.29], "Si76": [7.34, 8.14, 6.09], "Si77": [5.95, 3.99, 4.05], "Si78": [0.45, 7.12, 0.78], "Si79": [3.76, 2.05, 8.1], "Si80": [3.02, 5.13, 3.75], "Si81": [7.46, 0.29, 4.84], "Si82": [9.49, 7.61, 9.65], "Si83": [1.08, 3.31, 3.5], "Si84": [1.27, 9.93, 10.63], "Si85": [4.96, 1.43, 6.0], "Si86": [6.85, 9.4, 3.58], "Si87": [3.91, 3.59, 10.72], "Si88": [3.82, 10.33, 7.02], "Si89": [7.53, 2.85, 6.39], "Si90": [4.01, 2.37, 2.79], "Si91": [1.83, 7.37, 9.63], "Si92": [4.12, 6.09, 8.93], "Si93": [8.19, 5.49, 5.26], "Si94": [9.91, 10.19, 8.44], "Si95": [7.82, 0.76, 1.75], "Si96": [9.74, 8.76, 4.12], "Si97": [0.96, 9.08, 2.88], "Si98": [5.79, 8.5, 8.45], "Si99": [8.3, 4.97, 2.28], "Si100": [8.69, 7.56, 1.66], "Si101": [5.88, 3.93, 8.82], "Si102": [3.5, 6.02, 0.91], "Si103": [1.57, 5.78, 7.13], "Si104": [6.31, 3.32, 1.07], "Si105": [1.55, 1.88, 10.25], "Si106": [3.93, 7.98, 2.88], "Si107": [10.0, 7.32, 6.88], "Si108": [7.79, 9.88, 10.4], "Si109": [1.26, 0.34, 7.84], "Si110": [10.73, 6.05, 3.49], "O111": [5.36, 7.6, 5.61]}}, "gap_in_hse06_ev": 4.78, "gap_in_r2scan_ev": 3.81, "levels": [{"charges": "+1/0", "above_valence_edge_in_hse06_ev": 1.68, "below_conduction_edge_in_hse06_ev": 3.1, "above_valence_edge_in_r2scan_ev": 1.04, "notes_on_hse06": ["Here a carrier lies mainly on the film's atoms beyond the defect's first neighbours at charge +1, in a trap that the film has anyway or that the defect made, or the defect has moved."]}, {"charges": "0/−1", "above_valence_edge_in_hse06_ev": 3.26, "below_conduction_edge_in_hse06_ev": 1.52, "above_valence_edge_in_r2scan_ev": 2.22}, {"charges": "−1/−2", "above_valence_edge_in_hse06_ev": 1.26, "below_conduction_edge_in_hse06_ev": 3.52, "above_valence_edge_in_r2scan_ev": 0.72}, {"charges": "0/−2", "above_valence_edge_in_hse06_ev": 2.26, "below_conduction_edge_in_hse06_ev": 2.52, "above_valence_edge_in_r2scan_ev": 1.47}], "vertical_levels": [{"from_charge": "−1", "to_charge": "0", "above_valence_edge_in_hse06_ev": 0.46, "below_conduction_edge_in_hse06_ev": 4.32}, {"from_charge": "−1", "to_charge": "−2", "above_valence_edge_in_hse06_ev": 3.77, "below_conduction_edge_in_hse06_ev": 1.01}], "u_by_charge_in_hse06_ev": {"−1": -2.0}, "states_in_hse06": [{"charge": "+1", "unpaired_electrons": 1, "carriers": "some trapped elsewhere in the film", "lowest_of_the_charges_tried_at_fermi_levels": "below 1.68 eV", "formation_energy_in_hse06_ev": -2.75, "formation_energy_in_r2scan_ev": -2.14, "correction_included_in_hse06_ev": 0.34, "bonds_of_the_added_O": "Si at 1.60, Si at 1.63 Å", "O_atoms_that_moved_over_1.2_angstrom_and_may_have_moved_the_defect": 1, "new_bonds_between_anions": ["N1–N23 at 1.34 Å"], "atoms_with_most_spin": [{"atom": "N23", "spin": 0.59, "from_the_added_atom_angstrom": 3.2, "bonds": "N at 1.34, Si at 1.71 Å"}, {"atom": "N1", "spin": 0.26, "from_the_added_atom_angstrom": 2.6, "bonds": "N at 1.34, Si at 1.72, Si at 1.73 Å"}], "unpaired_electrons_tried_in_either_method": [1, 3], "starts": {"HSE06": 2, "r²SCAN": 24}, "largest_force_ev_per_angstrom": 0.024, "relaxed_positions_of_atoms_that_moved_over_0.15_angstrom": {"N1": [9.47, 8.09, 8.09], "N13": [0.38, 10.72, 9.44], "N15": [10.77, 0.84, 7.25], "N23": [9.86, 9.29, 7.65], "O46": [9.2, 8.06, 5.61], "O49": [8.5, 10.88, 9.36], "O56": [7.5, 10.42, 1.07], "O61": [7.15, 6.73, 5.21], "Si94": [9.91, 10.71, 8.59], "Si107": [9.97, 7.1, 6.78], "Si109": [1.33, 0.48, 7.87], "O111": [6.93, 7.97, 7.53]}}, {"charge": "0", "unpaired_electrons": 0, "carriers": "on or beside the defect", "lowest_of_the_charges_tried_at_fermi_levels": "above 1.68 eV and below 2.26 eV", "formation_energy_in_hse06_ev": -1.07, "formation_energy_in_r2scan_ev": -1.1, "bonds_of_the_added_O": "Si at 1.58, Si at 1.61 Å", "O_atoms_that_moved_over_1.2_angstrom_and_may_have_moved_the_defect": 1, "new_bonds_between_anions": ["N1–N23 at 1.51 Å"], "other_minima": [{"uncorrected_energy_over_this_in_hse06_ev": 1.65, "unpaired_electrons": 0}], "unpaired_electrons_tried_in_either_method": [0, 2], "starts": {"HSE06": 2, "r²SCAN": 26}, "largest_force_ev_per_angstrom": 0.014, "relaxed_positions_of_atoms_that_moved_over_0.15_angstrom": {"N1": [8.91, 8.05, 7.91], "N5": [0.02, 7.39, 9.73], "N6": [0.23, 7.75, 3.62], "N8": [4.56, 7.61, 9.5], "N10": [1.84, 6.55, 0.31], "N13": [0.34, 10.78, 9.4], "N14": [7.18, 9.51, 5.49], "N15": [10.73, 0.76, 7.16], "N23": [10.1, 8.95, 7.69], "N30": [2.16, 1.81, 8.61], "N33": [9.37, 5.7, 6.6], "N41": [7.12, 0.02, 3.25], "O46": [9.37, 8.15, 5.52], "O48": [7.0, 1.82, 1.08], "O50": [2.13, 10.53, 7.19], "O61": [7.33, 6.82, 5.38], "O62": [8.44, 6.16, 9.77], "O63": [4.41, 9.06, 7.35], "O65": [2.2, 9.0, 9.64], "O66": [3.29, 5.14, 2.14], "Si76": [7.59, 8.1, 6.39], "Si78": [0.32, 7.2, 0.63], "Si82": [9.26, 7.51, 9.57], "Si86": [6.88, 9.28, 3.77], "Si91": [1.74, 7.43, 9.5], "Si94": [9.97, 10.48, 8.41], "Si98": [5.5, 8.56, 8.46], "Si102": [3.36, 6.06, 0.87], "Si107": [10.13, 7.37, 6.79], "Si109": [1.28, 0.56, 7.85], "O111": [6.5, 7.76, 7.54]}}, {"charge": "−1", "unpaired_electrons": 1, "carriers": "on or beside the defect", "formation_energy_in_hse06_ev": 2.19, "formation_energy_in_r2scan_ev": 1.12, "correction_included_in_hse06_ev": 0.21, "bonds_of_the_added_O": "Si at 1.60 Å", "atoms_with_most_spin": [{"atom": "O111", "spin": 0.51}, {"atom": "N1", "spin": 0.46, "from_the_added_atom_angstrom": 2.5, "bonds": "Si at 1.65, Si at 1.66 Å"}], "other_minima": [{"uncorrected_energy_over_this_in_hse06_ev": 0.18, "unpaired_electrons": 1}], "unpaired_electrons_tried_in_either_method": [1], "starts": {"HSE06": 2, "r²SCAN": 23}, "largest_force_ev_per_angstrom": 0.023, "relaxed_positions_of_atoms_that_moved_over_0.15_angstrom": {"N1": [6.87, 7.81, 7.61], "O46": [9.5, 8.41, 5.67], "O61": [7.37, 6.86, 5.04], "O63": [4.52, 9.21, 7.66], "Si76": [6.57, 7.96, 5.98], "O111": [5.03, 7.52, 5.88]}}, {"charge": "−2", "unpaired_electrons": 0, "lowest_of_the_charges_tried_at_fermi_levels": "above 2.26 eV", "formation_energy_in_hse06_ev": 3.44, "formation_energy_in_r2scan_ev": 1.84, "correction_included_in_hse06_ev": 0.84, "bonds_of_the_added_O": "Si at 1.67, Si at 1.68 Å", "unpaired_electrons_tried_in_either_method": [0], "starts": {"HSE06": 2, "r²SCAN": 13}, "largest_force_ev_per_angstrom": 0.015, "relaxed_positions_of_atoms_that_moved_over_0.15_angstrom": {"N1": [6.65, 7.79, 7.45], "N8": [4.6, 7.58, 9.6], "N10": [2.1, 6.66, 0.46], "N24": [2.59, 9.64, 2.99], "N35": [4.71, 7.24, 1.56], "N42": [5.19, 9.25, 3.14], "O45": [3.99, 9.67, 0.57], "O46": [9.49, 8.41, 5.68], "O50": [2.1, 10.45, 7.16], "O61": [7.46, 6.81, 5.05], "O63": [4.36, 9.04, 7.51], "O65": [2.25, 9.04, 9.65], "O66": [3.36, 5.01, 2.14], "Si68": [4.99, 8.57, 11.0], "Si76": [6.51, 7.94, 5.82], "Si98": [5.61, 8.48, 8.5], "Si106": [4.51, 7.64, 3.35], "O111": [5.18, 7.54, 4.89]}}]}